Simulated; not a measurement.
{"formula": "K4CrCl6", "space_group": "P4/mnc", "property": "relaxed structure and formation energy", "method": {"name": "r²SCAN+U+rVV10 (U = 1 eV on Cr)", "program": "dft", "known_error": "On oxides and halides with a U in our tests, it missed measured formation enthalpies by 0.03 eV per atom and volumes by 2% on average. Its competing phases and elements may have used any of our builds. Put on one zero, their energies agreed within 0.13 meV per atom in nine of ten, but about one magnetic run in fifty ended in another state."}, "notes": ["A learned potential took the relaxation's first steps, and DFT finished it. No distortion of lower symmetry was looked for, except any that an order of spins or orbitals brings, so the crystal may be unstable against one.", "The hull is built from a list of measured and predicted phases of these elements, in the same method. Most of those were relaxed by a learned potential and then loosely by DFT, which in a few left the potential's cell as it was.", "The energies of the metals with a U, and of O₂, F₂ and Cl₂, each have a shift that is fitted to measured formation enthalpies.", "A label such as Cl1 counts that element's sites, in the structure's order.", "The formation energy is relative to bcc K, Cr's fitted energy and Cl₂'s fitted energy.", "Our list of phases has no other structure of this formula, so none was compared.", "In our tests on five chlorides and bromides, the gap in r²SCAN with a U was up to 1.5 eV too narrow.", "r²SCAN+U+rVV10 can choose the wrong magnetic order, or give one to a crystal that really has none."], "caution": "Some of these results are doubtful; see the notes after them.", "structure": {"cell": {"a": 8.281, "c": 8.511}, "sites": [["K", "8g", 0.1578, 0.6578, 0.25], ["Cr", "2a", 0, 0, 0], ["Cl", "4e", 0, 0, 0.2787], ["Cl", "8h", 0.1111, 0.3024, 0]], "relaxed_in": "r²SCAN+U+rVV10 (U = 1 eV on Cr)", "before_relaxation": {"source": "a calculated one from the Alexandria database", "space_group": "P4/mnc", "cell": {"a": 8.605, "c": 8.756}, "sites": [["K", "8g", 0.1697, 0.6697, 0.25], ["Cr", "2a", 0, 0, 0], ["Cl", "4e", 0, 0, 0.2721], ["Cl", "8h", 0.0952, 0.2945, 0]]}}, "values": {"formation_energy_eV_per_atom": -1.993, "energy_above_hull_meV_per_atom": 18, "band_gap_eV": 1.52, "gap_is_direct": false, "least_direct_gap_eV": 1.56, "density_g_per_cm3": 2.4, "volume_Å3_per_atom": 26.53, "magnetic_order": "antiferromagnetic", "kind_of_order_is_decided_in_this_method": false, "net_moment_μB_per_formula_unit": 0.0, "dimensions_of_bonding": 3, "is_polar": false, "nearest_neighbours_Å": {"Cr–Cl": 2.37, "K–Cl": 3.1}, "neighbours": {"K": "8 Cl (4 at 3.10, 2 at 3.13 and 2 at 3.65 Å) [distorted KCl₈ triangular dodecahedron]", "Cr": "6 Cl (2 at 2.37 and 4 at 2.67 Å, the nearest two 180° apart) [CrCl₆ octahedron, uneven bonds]", "Cl1": "1 Cr at 2.37 Å and 4 K at 3.13 Å", "Cl2": "1 Cr at 2.67 Å and 6 K (4 at 3.10 and 2 at 3.65 Å)"}, "shortest_distances_of_other_pairs_Å": {"K–K": 3.7, "K–Cr": 3.78}, "lowest_mixture_of_other_formulas": [{"formula": "KCl", "space_group": "Fm-3m", "share_of_atoms": 0.545, "formation_energy_eV_per_atom": -2.232, "structure_is_from": "the Materials Project"}, {"formula": "KCrCl3", "space_group": "P2_1/c", "share_of_atoms": 0.455, "formation_energy_eV_per_atom": -1.746, "structure_is_from": "our own calculations"}], "energy_above_that_mixture_meV_per_atom": 18}, "notes_on_the_results": {"notes": ["The magnetic order is undecided, since the lowest states are too close to rank with confidence. The spins lie 7.2 Å or more apart and hardly couple, so they would be paramagnetic at all but the lowest temperatures.", "The gap depends on the order: in r²SCAN+U+rVV10 and on the same k-points, another state, with a net moment of 4.0 μB per formula unit, has a gap that is 0.08 eV narrower.", "Occupations of the d shells' natural orbitals, out of 1 for each spin, with U = 1 eV on Cr: Cr, majority 0.99 × 4, 0.26 and minority 0.16, 0.09, 0.05 × 2, 0.03.", "The electrons with a U may settle in several states, and this is the lowest that a search found in this cell.", "The band gap is indirect, from A to Γ. The least direct gap lies at M."]}, "run_times": {"relaxation_and_ground_state": ["The learned potential PET-OMat, first guess at the structure, which DFT may not use (22 atoms): 11 s on 4 vCPUs (AMD EPYC).", "r²SCAN+U+rVV10 single point, 8 runs (spin-polarised): from 5 s (22 atoms, 3×3×3 k-mesh, light settings) to 21 s (22 atoms, 5×5×5 k-mesh) on 16 vCPUs, summing to 2.1 min.", "r²SCAN+U+rVV10 single point, 2 runs (22 atoms, spin-polarised, light settings): 41 s (3×3×3 k-mesh) and 45 s (16 k-points) on 4 vCPUs (Intel Xeon).", "r²SCAN+U+rVV10 search for the lowest filling of the orbitals, 2 runs (22 atoms, 4 k-points, spin-polarised, light settings): 38 s each on 4 vCPUs.", "r²SCAN+U+rVV10 relaxation (22 atoms, 3×3×3 k-mesh, spin-polarised, 8 steps): 27 s on 16 vCPUs (Intel Xeon).", "r²SCAN+U+rVV10 single point with band energies, 3 runs (22 atoms, 5×5×5 k-mesh, spin-polarised): from 20 s (bands at 45 k-points) to 75 s (bands at 59 k-points) on 16 vCPUs, summing to 2.6 min.", "Together these used 93 vCPU-minutes."]}}